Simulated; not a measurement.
{"formula": "AuSn4Se2S", "space_group": "P2/m", "property": "Mössbauer parameters", "of": {"nucleus": "119Sn"}, "method": {"name": "r²SCAN+rVV10", "program": "dft", "known_error": "In our tests its isomer shifts missed 27 measured ones by 0.12 mm/s on average, and its splittings were typically a quarter off, and too large for tin(II)."}, "notes": ["The parameters are for atoms at rest. Velocities are for the γ ray of 23.87 keV. The splitting has the sign of eQVzz, for the excited level's tabulated quadrupole moment Q of −132 mb (Stone, IAEA, INDC(NDS)-0833, 2021). A site's number counts its element's sites in the structure's order.", "The isomer shift is against CaSnO₃ or SnO₂, from the density at the nucleus by a straight line that is fitted to the measured shifts of 27 sites. How well it ranks similar crystals hasn't been tested.", "Spin–orbit coupling is left out, which can move the gradients at and beside Au and Sn. In our tests it moved some heavy elements' by next to nothing, and Bi's in Bi₂Se₃ by over half."], "values": {"sites": {"Sn1": {"isomer_shift_mm_per_s": 3.26, "quadrupole_splitting_mm_per_s": 1.38, "Vzz_1e21_V_per_m2": -16.6, "asymmetry": 0.0, "Vzz_axis": "along its bonds to Au and Se"}, "Sn2": {"isomer_shift_mm_per_s": 2.99, "quadrupole_splitting_mm_per_s": -1.22, "Vzz_1e21_V_per_m2": 14.7, "asymmetry": 0.15, "Vzz_axis": "along its bonds to S and Se"}}, "mean_isomer_shift_mm_per_s": 3.12}, "structure": {"cell": {"a": 7.141, "b": 3.993, "c": 7.195, "beta": 107.92}, "sites": [["Au", "1a", 0, 0, 0], ["Sn", "2m", 0.234, 0, 0.7513], ["Sn", "2n", 0.2311, 0.5, 0.2411], ["Se", "1e", 0.5, 0.5, 0], ["Se", "1g", 0.5, 0, 0.5], ["S", "1f", 0, 0.5, 0.5]], "relaxed_in": "r²SCAN+rVV10", "starting_structure": "a calculated one from the Alexandria database"}, "ground_state": {"method": "r²SCAN+rVV10", "program": "dft", "energy_above_hull_meV_per_atom": 77, "magnetic_order": "none"}, "notes_on_the_results": {"notes": ["By Löwdin's projections, Sn1's valence shell holds 1.80 s and 1.93 p electrons, of which the p orbital along the axis of Vzz holds 0.79 electrons, and the two across it 0.57 each on average; Sn2's valence shell holds 1.78 s and 2.12 p electrons, of which the p orbital along the axis of Vzz holds 0.57 electrons, and the two across it 0.77 each on average. These counts move charge from anions to cations, so they compare only between sites with like neighbours, and to about 0.03 electron. In our tests such counts followed large changes of a gradient, but not always those of about 10%. In a few test crystals an s electron was worth about +3.6 mm/s of shift, and a p electron −0.4."]}, "run_times": {"this_property": ["r²SCAN+rVV10 single point with electric field gradients, 2 runs (8 atoms): 20 s (972 k-points) and 40 s (2,160 k-points) on 16 vCPUs (AMD EPYC).", "r²SCAN+rVV10 single point (8 atoms, 420 k-points): 15 s on 16 vCPUs (AMD EPYC).", "Together these used 20 vCPU-minutes."]}}